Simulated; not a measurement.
{"formula": "Rb2PbMgF6", "space_group": "Fm-3m", "property": "relaxed structure and formation energy", "method": {"name": "r²SCAN", "program": "dft", "known_error": "On oxides and halides in our tests, it missed measured formation enthalpies by 0.07 eV per atom and volumes by 1% on average. Its competing phases and elements may have used any of our builds. Put on one zero, their energies agreed within 0.13 meV per atom in nine of ten, but about one magnetic run in fifty ended in another state."}, "notes": ["A learned potential took the relaxation's first steps, and DFT finished it. No distortion of lower symmetry was looked for, except any that an order of spins or orbitals brings, so the crystal may be unstable against one.", "The values with spin–orbit coupling rest on a further run, with no atom moved. All the others leave it out. In our tests on four compounds of Pb, formation energies lay 0.12 eV per atom below measured enthalpies on average without the coupling, and 0.03 below with it.", "The hull is built from a list of measured and predicted phases of these elements, in the same method. Most of those were relaxed by a learned potential and then loosely by DFT, which in a few left the potential's cell as it was.", "Without spin–orbit coupling, which lowers free atoms of Tl, Pb, Bi and Po, the cohesive energy is too high.", "The formation energy is relative to bcc Rb, fcc Pb, hcp Mg and F₂ molecules.", "Our list of phases has no other structure of this formula, so none was compared.", "Without spin–orbit coupling, the gap in r²SCAN of a halide of Tl or Pb is typically about 10% too narrow.", "With spin–orbit coupling a gap in r²SCAN is usually too narrow, so it needn't be nearer the real one than the gap without."], "structure": {"cell": {"a": 8.801}, "sites": [["Rb", "8c", 0.25, 0.25, 0.25], ["Pb", "4a", 0, 0, 0], ["Mg", "4b", 0.5, 0.5, 0.5], ["F", "24e", 0.2739, 0, 0]], "relaxed_in": "r²SCAN", "before_relaxation": {"source": "a calculated one from the Alexandria database", "space_group": "Fm-3m", "cell": {"a": 8.936}, "sites": [["Rb", "8c", 0.25, 0.25, 0.25], ["Pb", "4a", 0, 0, 0], ["Mg", "4b", 0.5, 0.5, 0.5], ["F", "24e", 0.2732, 0, 0]]}}, "values": {"formation_energy_eV_per_atom": -3.105, "energy_above_hull_meV_per_atom": 19, "cohesive_energy_eV_per_atom": 4.24, "band_gap_eV": 5.74, "gap_is_direct": false, "least_direct_gap_eV": 5.89, "density_g_per_cm3": 5.03, "volume_Å3_per_atom": 17.04, "magnetic_order": "none", "formation_energy_with_spin_orbit_eV_per_atom": -3.069, "band_gap_with_spin_orbit_eV": 4.95, "least_direct_gap_with_spin_orbit_eV": 5.22, "dimensions_of_bonding": 3, "is_polar": false, "nearest_neighbours_Å": {"Mg–F": 1.99, "Pb–F": 2.41, "Rb–F": 3.12}, "neighbours": {"Rb": "12 F at 3.12 Å [RbF₁₂ cuboctahedron]", "Pb": "6 F at 2.41 Å [PbF₆ octahedron]", "Mg": "6 F at 1.99 Å [MgF₆ octahedron]", "F": "1 Mg at 1.99 Å, 1 Pb at 2.41 Å and 4 Rb at 3.12 Å"}, "shortest_distances_of_other_pairs_Å": {"Rb–Pb": 3.81, "Rb–Mg": 3.81}, "lowest_mixture_of_other_formulas": [{"formula": "Rb2MgF4", "space_group": "I4/mmm", "share_of_atoms": 0.7, "formation_energy_eV_per_atom": -3.368, "structure_is_from": "the Materials Project"}, {"formula": "PbF2", "space_group": "Fm-3m", "share_of_atoms": 0.3, "formation_energy_eV_per_atom": -2.557, "structure_is_from": "the Materials Project"}], "energy_above_that_mixture_meV_per_atom": 19}, "notes_on_the_results": {"notes": ["Through its 6 F, Pb shares corners with 6 Mg. Through its 6 F, Mg shares corners with 6 Pb. That count leaves out Rb.", "No moments survive from a start with parallel spins.", "The band gap is indirect, from W to L. The least direct gap lies at L."]}, "run_times": {"relaxation_and_ground_state": ["The learned potential PET-MAD, first guess at the structure, which DFT may not use (10 atoms): 10 s on 4 vCPUs (AMD EPYC).", "r²SCAN single point, 3 runs (10 atoms): from 6 s (4×4×4 k-mesh) to 9 s (6×6×6 k-mesh) on 4 vCPUs (Intel Xeon), summing to 22 s.", "r²SCAN relaxation (10 atoms, 4×4×4 k-mesh, 4 steps): 7 s on 4 vCPUs (Intel Xeon).", "r²SCAN single point with band energies, 2 runs (10 atoms, 4×4×4 k-mesh): 6 s (bands at 24 k-points) and 11 s (bands at 33 k-points) on 4 vCPUs.", "r²SCAN+SOC single point with band energies (10 atoms, 4×4×4 k-mesh, bands at 11 k-points): 18 s on 4 vCPUs (Intel Xeon).", "r²SCAN+SOC single point with band energies (10 atoms, 4×4×4 k-mesh, with a search for the band edges over many further k-points): 6 s on 16 vCPUs (Intel Xeon).", "Together these used 6.5 vCPU-minutes."]}}